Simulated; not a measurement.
{"formula": "CsMnTc2O8", "space_group": "C2/m", "property": "band gap", "method": {"name": "HSE06, without phonons or spin–orbit coupling", "program": "dft", "known_error": "In our tests HSE06 and r²SCAN disagreed on which magnets are half-metals, as on Co₂MnSi and Co₂FeSi, and we have no test of one spin's gap against measurement."}, "notes": ["HSE06 exaggerates a metal's splitting of the spins, and can make a half-metal of one that really has no such gap, or no moments.", "The calculation keeps the crystal's symmetry, so it could miss a gap that needs orbitals or charges to order, or atoms to pair.", "Spin–orbit coupling, which is left out, can open a gap in a partly filled 4d or 5d shell.", "The remaining notes are on the crystal's structure and ground state.", "Without a U, r²SCAN can turn an insulating oxide or halide with moments into a metal.", "r²SCAN can give a metal moments that are too large, or that the real one lacks, and can choose the wrong order."], "caution": "The crystal's structure or ground state is in some doubt; see the notes after the results.", "values": {"band_gap_eV": 0.0, "gap_of_one_spin_eV": 2.43}, "structure": {"cell": {"a": 9.093, "b": 5.836, "c": 8.564, "beta": 96.68}, "sites": [["Cs", "2a", 0, 0, 0], ["Mn", "2c", 0, 0, 0.5], ["Tc", "4i", 0.3776, 0, 0.6965], ["O", "4i", 0.2237, 0, 0.5548], ["O", "4i", 0.3215, 0, 0.8818], ["O", "8j", 0.0177, 0.2535, 0.3291]], "relaxed_in": "r²SCAN", "starting_structure": "a calculated one from the Alexandria database"}, "ground_state": {"method": "r²SCAN", "program": "dft", "energy_above_hull_meV_per_atom": 101, "band_gap_eV": 0.0, "magnetic_order": "ferromagnetic", "kind_of_order_is_decided_in_this_method": false}, "notes_on_the_results": {"notes": ["The bands touch, cross or nearly do, so any gap is under 0.05 eV.", "The band edges aren't followed once the gap has closed, so how far the bands overlap or have crossed is unknown.", "It is a half-metal in HSE06: the majority spin has a gap of 2.43 eV, with the Fermi level about 1.5 eV above the gap's lower edge.", "In r²SCAN it is a half-metal too.", "The remaining notes are on the crystal's structure and ground state.", "The magnetic order is undecided, since the lowest states are too close to rank with confidence.", "The ground state's Fermi level lies about 0.3 eV above a gap of about 0.7 eV, with 1 electron between them for every 12 atoms."]}, "run_times": {"this_property": ["HSE06 single point with band energies, 2 runs (12 atoms, 64 k-points, bands at 11 k-points, spin-polarised): 70 to 89 s each on 16 vCPUs (Intel Xeon).", "PBEsol+U single point, 2 runs (12 atoms, 16 k-points, spin-polarised): 8 to 12 s each on 4 vCPUs (Intel Xeon).", "PBEsol+U search for the lowest filling of the orbitals (12 atoms, 16 k-points, spin-polarised, light settings): 2.3 min on 4 vCPUs (Intel Xeon).", "Together these used 53 vCPU-minutes."]}}